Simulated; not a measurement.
{"material": "amorphous SiO₂/largely crystalline HfO₂ with an oxide layer of 50% Ca and 50% Pb", "family": "dipole layers between amorphous silica and largely crystalline hafnia", "design": {"dopant": "Ca", "codopant": "Pb", "share": 50}, "added_cations_1e14_per_cm2": {"Ca": 3.63, "Pb": 3.63}, "method": "Learned potentials made this structure. NEP89 quenched the two films, and PET-MAD relaxed them, and then, with every mass set to 25 u, melted the middle of the stack at 5000 K, held it at 3200 K for 4.5 ps, cooled it to 1400 K in 9 ps and then to 100 K, and relaxed it. r²SCAN at 500 eV (PAW, Γ point, dipole correction) then relaxed it for up to 12 steps, towards 0.12 eV/Å. Atoms tagged 0 stayed where the potentials put them, and those tagged 2 moved as one body. The undoped stacks' and crystalline oxides' values were calculated beforehand in the DFT code, with the same PAW files. A threshold shift is the vacuum step of a blank, which is the same stack with a layer of HfO₂, less this stack's.", "check_against_measurements": "This method missed its check: for six elements, differences between mean shifts were 0.32 V off, where 0.25 was allowed and predicting no change gives 0.44. That supports a large change's direction, and not its size. The other quantities are unchecked. No measured shift was compared for Ca. No measured shift was compared for Pb.", "limits": "There is no silicon channel, gate metal or fixed charge, and the layer was put at the interface by hand. The potentials have no explicit long-range electrostatics. PET-MAD's energies favour large dipoles more than r²SCAN's do, so it probably exaggerates differences between layers. The slab's free faces can set its gap. The melt's height is fixed by an assumed volume for each oxide, which the added thickness mostly repeats.", "note": "This is one small glass. Its step scatters from glass to glass by 0.6 to 1.2 V, depending on the layer, so only the mean of many is a prediction. A state's shares are as the DFT code divides it among the atoms, and another division would give other shares.", "zero_of_the_shifts": "The blank only adds HfO₂ to HfO₂, which should shift nothing, yet its vacuum step lies 0.26 ± 0.05 V from that of the stack with no layer, for an unknown cause. So the zero of these shifts is unsure by about that much, and those from the blank were mostly more negative than the measured ones.", "threshold_shift_of_all_cells_V": {"mean": -0.841, "standard_error": 0.073, "cells": 128, "mean_from_the_stack_with_no_layer": -0.576}, "r2SCAN": {"vacuum_step_hafnia_less_silica_eV": -0.351, "slab_gap_eV": 3.092, "highest_filled_state_shares": {"Si": 0.02, "O": 0.79, "Hf": 0.03, "Pb": 0.16, "Ca": 0.01}, "lowest_empty_state_shares": {"Si": 0.01, "O": 0.38, "Hf": 0.02, "Pb": 0.54, "Ca": 0.04}, "threshold_shift_V": -1.254, "largest_force_left_eV_per_angstrom": 0.084, "dopants": {"Ca": {"effective_coordination_number": 5.32, "oxygen_bond_angstrom": 2.386, "share_of_its_oxygens_on_Si": 0.1, "share_of_its_oxygens_on_Hf": 0.9}, "Pb": {"effective_coordination_number": 3.66, "oxygen_bond_angstrom": 2.383, "share_of_its_oxygens_on_Si": 0.5, "share_of_its_oxygens_on_Hf": 0.71}}, "Si_O_Si_bridges": 43, "oxygens_on_one_Si": 9, "O_O_bonds": 0}, "structure_from_the_learned_potentials": {"cell_angstrom": [10.5, 10.5, 29.0], "elements": "Si Si O O Si O O Si O Si Si Si O O O O Si Si O O O O Si O O O O O Si O Si O O O O O Si O Si O Si O O O O O O O O O Si O Si Si Si Si O Si O O O O O Si Si O O O O O O Si O Hf O Hf O O O O O O O O O Hf O Hf Hf O O O O O O Hf Hf O Hf Hf O O O O O O Hf Hf O Hf Hf Hf O O Hf O Hf O O Hf O Hf O O Hf Hf O Hf O O O O O O Hf O O O O Hf O Hf O O O Pb O Pb O Ca O Ca O O O Pb Ca Ca Pb O", "tags": "0110000100011010001011010101101001010110101110000001011100011110110101012221211111212112122112121111211222211121222122222222121122211122112211111111111111111111", "positions_angstrom": [[4.136, 7.156, 6.273], [7.482, 9.937, 12.02], [6.802, 7.054, 14.883], [8.192, 3.64, 8.591], [0.783, 10.255, 5.925], [3.46, 0.611, 8.957], [5.888, 6.121, 8.491], [4.002, 6.442, 11.805], [10.328, 5.417, 7.869], [1.398, 2.364, 6.418], [1.23, 7.497, 5.844], [5.871, 7.929, 13.883], [6.818, 8.636, 12.736], [1.045, 3.868, 5.994], [2.891, 2.909, 10.258], [9.166, 0.664, 8.79], [3.33, 0.616, 7.349], [4.938, 7.411, 8.888], [2.519, 7.0, 12.196], [4.761, 0.127, 6.81], [3.844, 3.57, 15.075], [4.95, 6.867, 13.026], [5.347, 4.935, 7.469], [1.166, 4.296, 11.771], [4.253, 4.158, 8.378], [7.804, 0.489, 13.207], [7.31, 9.97, 7.026], [1.14, 6.383, 9.954], [10.19, 9.228, 10.352], [4.71, 5.647, 6.153], [8.751, 3.353, 10.106], [0.608, 2.029, 7.799], [0.932, 1.259, 5.289], [0.65, 0.023, 9.918], [3.703, 7.352, 7.831], [5.54, 2.185, 9.459], [5.804, 9.42, 7.094], [7.674, 2.451, 10.894], [10.192, 4.773, 12.328], [8.168, 1.87, 6.644], [0.066, 1.337, 9.162], [9.794, 10.191, 6.521], [8.873, 9.592, 11.222], [6.473, 0.112, 10.94], [3.798, 4.831, 11.751], [0.265, 6.257, 5.4], [1.03, 7.616, 7.473], [5.348, 8.243, 6.026], [2.071, 10.156, 6.943], [5.714, 8.797, 8.598], [7.937, 3.423, 7.017], [10.19, 2.552, 10.14], [8.584, 0.428, 7.268], [2.651, 3.671, 11.676], [4.02, 2.602, 9.147], [1.085, 7.025, 11.458], [6.418, 3.913, 6.841], [10.377, 4.962, 6.307], [2.784, 7.264, 5.416], [4.466, 7.171, 10.427], [0.763, 8.595, 11.395], [9.113, 4.596, 11.088], [9.774, 4.21, 13.76], [0.256, 6.779, 8.638], [6.204, 1.726, 10.882], [4.909, 8.912, 14.745], [2.973, 2.084, 6.72], [9.82, 8.024, 9.275], [0.846, 8.879, 5.073], [10.424, 6.399, 12.403], [8.918, 4.305, 6.062], [3.005, 2.339, 14.431], [3.677, 0.423, 23.862], [10.297, 7.42, 22.399], [6.163, 2.171, 22.099], [8.446, 6.214, 18.706], [6.161, 5.67, 22.106], [4.845, 7.646, 20.274], [0.758, 0.787, 17.902], [6.401, 6.513, 18.354], [1.495, 8.84, 19.236], [2.664, 0.754, 19.905], [0.912, 9.169, 22.107], [10.375, 8.948, 16.843], [0.909, 5.671, 22.112], [0.656, 0.177, 15.987], [2.856, 6.276, 19.032], [2.384, 2.172, 23.491], [4.443, 2.019, 19.52], [8.925, 3.92, 23.868], [8.886, 2.176, 21.903], [4.032, 1.658, 17.501], [10.193, 0.471, 20.295], [3.639, 2.178, 21.907], [6.586, 2.04, 18.908], [10.296, 3.921, 22.396], [0.995, 1.813, 19.547], [8.262, 10.371, 18.245], [7.772, 1.486, 17.056], [8.187, 2.753, 19.867], [6.162, 9.17, 22.104], [5.06, 0.225, 20.268], [0.118, 3.679, 20.239], [3.637, 9.169, 21.91], [3.675, 3.92, 23.865], [8.883, 5.67, 21.911], [2.383, 5.669, 23.496], [3.33, 9.32, 19.836], [2.604, 2.58, 12.886], [9.936, 9.485, 18.826], [2.383, 9.169, 23.494], [3.075, 3.456, 16.988], [8.926, 0.423, 23.858], [8.924, 7.42, 23.869], [7.632, 9.169, 23.492], [8.619, 8.067, 19.416], [10.3, 0.421, 22.39], [6.484, 3.919, 23.917], [3.634, 5.67, 21.909], [7.634, 2.172, 23.488], [3.674, 7.42, 23.864], [5.05, 0.421, 22.393], [6.486, 0.422, 23.917], [1.234, 3.919, 23.923], [1.316, 5.024, 19.17], [7.632, 5.669, 23.494], [4.274, 9.227, 18.026], [4.788, 5.763, 19.363], [1.237, 0.422, 23.917], [1.234, 7.423, 23.927], [6.484, 7.421, 23.92], [7.853, 4.606, 19.682], [3.92, 0.989, 14.515], [2.568, 3.197, 19.073], [5.046, 3.92, 22.392], [8.886, 9.167, 21.909], [4.966, 3.912, 20.242], [1.344, 4.536, 17.204], [0.912, 2.172, 22.104], [5.047, 7.418, 22.393], [7.472, 3.28, 16.207], [4.407, 10.296, 16.311], [9.418, 1.309, 15.683], [10.489, 6.356, 18.803], [4.464, 4.74, 17.548], [6.225, 2.086, 14.126], [0.669, 10.349, 13.978], [9.835, 1.51, 13.246], [6.278, 0.477, 16.18], [6.357, 5.225, 16.328], [5.292, 2.2, 12.078], [9.75, 3.773, 16.089], [8.684, 5.881, 16.719], [2.459, 9.587, 15.89], [9.269, 2.52, 18.293], [9.016, 7.361, 15.112], [6.552, 9.062, 19.344], [1.865, 7.745, 17.374], [2.724, 9.646, 13.396], [1.776, 2.149, 15.51]]}, "structure_after_r2SCAN": {"cell_angstrom": [10.5, 10.5, 29.0], "elements": "Si Si O O Si O O Si O Si Si Si O O O O Si Si O O O O Si O O O O O Si O Si O O O O O Si O Si O Si O O O O O O O O O Si O Si Si Si Si O Si O O O O O Si Si O O O O O O Si O Hf O Hf O O O O O O O O O Hf O Hf Hf O O O O O O Hf Hf O Hf Hf O O O O O O Hf Hf O Hf Hf Hf O O Hf O Hf O O Hf O Hf O O Hf Hf O Hf O O O O O O Hf O O O O Hf O Hf O O O Pb O Pb O Ca O Ca O O O Pb Ca Ca Pb O", "tags": "0110000100011010001011010101101001010110101110000001011100011110110101012221211111212112122112121111211222211121222122222222121122211122112211111111111111111111", "positions_angstrom": [[4.136, 7.156, 6.273], [7.618, 9.951, 11.901], [7.225, 6.994, 14.58], [8.192, 3.64, 8.591], [0.783, 10.255, 5.925], [3.46, 0.611, 8.957], [5.888, 6.121, 8.491], [4.116, 6.413, 11.793], [10.328, 5.417, 7.869], [1.398, 2.364, 6.418], [1.23, 7.497, 5.844], [6.184, 7.865, 13.699], [6.97, 8.574, 12.451], [1.045, 3.868, 5.994], [2.918, 2.886, 10.177], [9.166, 0.664, 8.79], [3.33, 0.616, 7.349], [4.938, 7.411, 8.888], [2.624, 6.932, 12.209], [4.761, 0.127, 6.81], [4.243, 3.608, 14.769], [5.125, 6.815, 12.972], [5.347, 4.935, 7.469], [1.295, 4.347, 11.634], [4.253, 4.158, 8.378], [7.929, 0.456, 13.118], [7.31, 9.97, 7.026], [1.211, 6.388, 9.906], [10.321, 9.213, 10.314], [4.71, 5.647, 6.153], [8.79, 3.379, 10.09], [0.608, 2.029, 7.799], [0.932, 1.259, 5.289], [0.729, 0.012, 9.819], [3.703, 7.352, 7.831], [5.595, 2.161, 9.354], [5.804, 9.42, 7.094], [7.686, 2.538, 10.89], [10.324, 4.768, 12.222], [8.168, 1.87, 6.644], [0.074, 1.327, 9.151], [9.794, 10.191, 6.521], [9.054, 9.642, 11.187], [6.651, 0.132, 10.785], [3.933, 4.81, 11.643], [0.265, 6.257, 5.4], [1.03, 7.616, 7.473], [5.348, 8.243, 6.026], [2.071, 10.156, 6.943], [5.714, 8.797, 8.598], [7.937, 3.423, 7.017], [10.208, 2.542, 10.129], [8.584, 0.428, 7.268], [2.758, 3.679, 11.58], [4.064, 2.577, 9.102], [1.212, 7.01, 11.423], [6.418, 3.913, 6.841], [10.377, 4.962, 6.307], [2.784, 7.264, 5.416], [4.497, 7.202, 10.424], [0.927, 8.582, 11.315], [9.21, 4.651, 11.006], [9.982, 4.098, 13.612], [0.256, 6.779, 8.638], [6.266, 1.719, 10.786], [5.357, 8.908, 14.609], [2.973, 2.084, 6.72], [9.84, 8.008, 9.278], [0.846, 8.879, 5.073], [10.531, 6.4, 12.366], [8.918, 4.305, 6.062], [3.351, 2.359, 14.238], [4.391, 0.54, 23.555], [11.011, 7.538, 22.091], [6.877, 2.289, 21.791], [9.056, 6.281, 18.463], [6.875, 5.788, 21.798], [5.484, 7.746, 19.975], [1.336, 0.831, 17.648], [7.023, 6.578, 18.088], [2.078, 8.922, 18.989], [3.29, 0.841, 19.63], [1.626, 9.286, 21.799], [10.893, 8.99, 16.635], [1.623, 5.789, 21.804], [1.143, 0.209, 15.76], [3.472, 6.382, 18.745], [3.098, 2.289, 23.183], [5.069, 2.124, 19.256], [9.639, 4.037, 23.56], [9.6, 2.294, 21.596], [4.586, 1.748, 17.242], [10.819, 0.598, 20.013], [4.353, 2.296, 21.599], [7.192, 2.142, 18.634], [11.01, 4.038, 22.088], [1.634, 1.901, 19.249], [8.832, 10.464, 18.048], [8.258, 1.526, 16.818], [8.837, 2.813, 19.588], [6.876, 9.287, 21.796], [5.704, 0.326, 19.96], [0.73, 3.757, 19.93], [4.351, 9.286, 21.602], [4.389, 4.038, 23.558], [9.597, 5.787, 21.603], [3.097, 5.787, 23.188], [3.926, 9.405, 19.566], [2.72, 2.595, 12.777], [10.519, 9.564, 18.614], [3.097, 9.287, 23.186], [3.651, 3.554, 16.742], [9.64, 0.541, 23.55], [9.638, 7.538, 23.561], [8.346, 9.287, 23.184], [9.204, 8.128, 19.168], [11.014, 0.539, 22.083], [7.198, 4.037, 23.609], [4.348, 5.787, 21.601], [8.348, 2.289, 23.18], [4.388, 7.537, 23.556], [5.764, 0.539, 22.085], [7.2, 0.54, 23.609], [1.948, 4.037, 23.615], [1.932, 5.131, 18.925], [8.346, 5.787, 23.186], [4.806, 9.288, 17.75], [5.395, 5.862, 19.09], [1.951, 0.539, 23.609], [1.948, 7.54, 23.619], [7.198, 7.539, 23.612], [8.494, 4.664, 19.434], [4.297, 1.031, 14.298], [3.182, 3.31, 18.82], [5.76, 4.038, 22.084], [9.6, 9.284, 21.601], [5.618, 4.019, 19.943], [1.928, 4.63, 16.965], [1.626, 2.29, 21.796], [5.761, 7.536, 22.085], [7.996, 3.297, 15.936], [4.884, 10.363, 16.066], [9.879, 1.278, 15.442], [11.1, 6.448, 18.538], [5.06, 4.815, 17.264], [6.563, 2.234, 13.941], [1.136, 10.42, 13.737], [10.066, 1.438, 13.099], [6.75, 0.573, 15.9], [6.975, 5.265, 16.103], [5.324, 2.127, 11.974], [10.298, 3.777, 15.903], [9.253, 5.944, 16.461], [2.937, 9.626, 15.629], [9.843, 2.599, 17.965], [9.431, 7.515, 14.91], [7.156, 9.141, 19.078], [2.414, 7.808, 17.111], [3.161, 9.707, 13.178], [2.201, 2.189, 15.384]]}, "run_times": ["melt and quench of 2 cells with the learned potential PET-MAD, 64 runs (160 atoms): 2,418 to 5,605 s each on 4 vCPUs (AMD EPYC, Intel Xeon).", "r²SCAN relaxation, 128 runs (160 atoms): 101 to 1,026 s each on 16 vCPUs (AMD EPYC, Intel Xeon).", "HSE06 single point, 4 runs (160 atoms): 413 to 654 s each on 16 vCPUs (AMD EPYC)."]}